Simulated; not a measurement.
{"formula": "YTiAs2", "space_group": "R-3m", "property": "optical response and colour of a metal", "method": {"name": "r²SCAN", "program": "dft", "known_error": "In our tests on 21 metals, its reflectance near 633 nm missed the measured one by 4 percentage points in the median, but by 19 to 28 in copper, TiN and AuAl₂, and in an earlier test by 38 in VN."}, "notes": ["The spectrum is that of independent particles, without local fields or spin–orbit coupling. The free electrons' damping isn't calculated, but taken as 0.1 eV. The transitions between bands are smeared by 0.1 eV, and their lifetimes, which would smooth peaks and dips, are left out.", "A reflectance is a flat surface's at normal incidence, and the colour is that of its mirror reflection in daylight. They and ε are means over polarisations. The film is free-standing and has that mean ε, and the sunlight is AM1.5G. The sphere is far smaller than the wavelength, and a value for a range is a mean over photon energy.", "These are the figures of the magnetic order that is given, and can change much with that order. The plasma energy and colour can be far off if the moments are false.", "The lowest plasmon is taken as the first energy at which ε₁ rises through zero with an ε₂ under 2, or under 5 if that zero is sharp. The strongest peak of energy loss can lie far higher. Over 8 eV ε₁ often grazes zero, so the plasmon can be many eV wide, and another zero could have counted. Its energy hasn't been tested against measurement."], "caution": "The crystal's structure or ground state is in some doubt; see the notes after the results.", "structure": {"cell": {"a": 3.879, "c": 19.056}, "sites": [["Y", "3a", 0, 0, 0], ["Ti", "3b", 0, 0, 0.5], ["As", "6c", 0, 0, 0.2405]], "relaxed_in": "r²SCAN", "starting_structure": "a calculated one from the Alexandria database"}, "values": {"unscreened_plasma_energy_of_free_electrons_eV": 2.52, "least_unscreened_plasma_energy_over_polarisations_eV": 2.37, "polarisation_of_plasmon_and_onset": "none, as they are those of the mean ε", "lowest_plasmon_eV": 17.45, "interband_onset_eV": null, "reflectance_percent": {"450 nm": 43, "550 nm": 43, "633 nm": 39, "650 nm": 39}, "permittivity_at_633_nm": {"ε1": 9.3, "ε2": 12}, "interband_ε2": {"0.5 eV": 101, "0.75 eV": 24, "1 eV": 11, "1.25 eV": 9.4, "1.5 eV": 10, "2 eV": 12, "3 eV": 14, "5 eV": 9.6}, "colour_CIELAB": {"L*": 71, "a*": -2, "b*": -2, "C*": 3}, "sunlight_absorbed_by_an_opaque_piece_percent": 55, "daylight_through_a_10_nm_film_percent": 31, "width_of_hyperbolic_range_eV": 0.0, "absorption_of_a_small_sphere_in_water_um2_per_um3": {"400 to 700 nm": 12, "700 to 1350 nm": 8.5}, "mean_interband_ε2_from_800_to_2500_nm": 23}, "ground_state": {"method": "r²SCAN", "program": "dft", "energy_above_hull_meV_per_atom": 94, "magnetic_order": "antiferromagnetic", "kind_of_order_is_decided_in_this_method": false}, "notes_on_the_results": {"notes": ["The free electrons' plasma energy is 2.52 eV (2.6 across c and 2.4 along c). The mean ε₁ first rises through zero at 0.25 eV, but with an ε₂ of 69 that is too damped to count as a plasmon. The lowest zero that is sharp, or has little loss, is the plasmon at 17.45 eV.", "Up to 8 eV, the mean ε₂ of the transitions between bands has local peaks of 107 at 0.5 eV, 15 at 2.4 eV and 6.8 at 7.1 eV. It is already over 1 at 0.3 eV, the lowest energy that is looked at, so no onset is given. A clear window, in which it stays under 1 just above the plasmon, is looked for only where the plasmon lies under 5 eV.", "At 633 nm, depending on the polarisation, it reflects 40% across c and 38% along c, a contrast of 2 points.", "Between 0.5 and 5 eV, a small sphere of it in water absorbs with its most prominent peak at 1.10 eV, where its cross-section for each volume is 10 μm² per μm³ and ε is −2.7 + 11i for the polarisation that absorbs most. By 5 eV that cross-section has risen further, to 50. The sphere's plasmon needs ε₁ near −3.5 and a small ε₂.", "From 4.78 eV to 5.31 eV, ε₁ is negative for one polarisation and positive for another, and that is the widest of several such stretches. But to count as hyperbolic it has to be larger in size than ε₂ in both, and no such range is 0.05 eV wide. Within that stretch it comes nearest at 5.00 eV, where ε is −1.3 + 9.6i across c and 1.2 + 9.6i along c.", "The remaining notes are on the crystal's structure and ground state.", "The magnetic order is undecided, since the lowest states are too close to rank with confidence. DFT often gives a metal weak moments that the real one lacks, so this one's may not be real."]}, "run_times": {"this_property": ["r²SCAN single point with independent-particle optics (8 atoms, 1,568 k-points, 122 bands, k·p interpolation between the k-points, spin-polarised): 84 s on 16 vCPUs (AMD EPYC)."]}}